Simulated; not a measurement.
{"formula": "HgGe(PO4)2", "space_group": "C2/m", "property": "orbital make-up of the electronic states", "method": {"name": "r²SCAN, with Löwdin's projections of the states", "program": "our DFT code", "known_error": "In our tests on 61 crystals, our DFT code and VASP agreed within 0.05 eV on a centre and 1 point on a share nine times in ten, but another choice of orbitals often changes a share by 10 to 60% of itself, and typically moves a centre by 0.1 eV, or by 0.3 for an early metal's d and 0.7 for a metal's p."}, "notes": ["Our DFT code projects the states on free atoms' orbitals, made orthogonal by Löwdin's method, and our own script averages over energy, so counts and shares are approximate.", "A shell's centre is the mean energy of the middle 80% of its filled states, over all its element's atoms, and its marks are the means around their 10% and 90% points. Its count includes its share of the bonds, so a formally empty shell has one too.", "What a shell has below the lowest energy that is counted, as in the 2s bands of N, O and F, is left out, so its count can be short.", "Energies are from the valence-band top, and states are counted down to −12 eV, or −17 for Hg 5d and Ge 4s. A shell may have gaps between its marks, so its centre is a mean and needn't be a level. Weight in a distant band can pull a mark far out, and the centre too.", "The shares of the highest filled and the lowest empty state are means over any states that are degenerate with them. Those within 0.3 eV can differ, since a flatter band nearby can outweigh that state.", "These states are calculated without spin–orbit coupling, which would split Hg 5d.", "The remaining notes are on the crystal's structure and ground state.", "The gap in r²SCAN is typically 20 to 30% too narrow, by our tests."], "caution": "Some of these results are doubtful; see the notes after them.", "values": {"filled_shells": {"Hg 5d": {"electrons_per_atom": 9.8, "centre_eV": -4.89, "lower_mark_eV": -6.4, "upper_mark_eV": -2.6}, "Ge 4s": {"electrons_per_atom": 0.6, "centre_eV": -10.01, "lower_mark_eV": -11.2, "upper_mark_eV": -5.8}, "Ge 4p": {"electrons_per_atom": 1.0, "centre_eV": -6.9, "lower_mark_eV": -9.1, "upper_mark_eV": -3.4}, "P 3p": {"electrons_per_atom": 1.1, "centre_eV": -5.58, "lower_mark_eV": -8.1, "upper_mark_eV": -2.8}, "O 2p": {"electrons_per_atom": 5.1, "centre_eV": -3.23, "lower_mark_eV": -7.6, "upper_mark_eV": -0.8}}, "shares_within_0.3_eV_of_the_valence_band_top_percent": {"O 2p": 96, "Hg 5d": 3, "the rest": 1}, "shares_within_0.3_eV_of_the_conduction_band_bottom_percent": {"O 2p": 12, "Ge 4s": 10, "Hg 5d": 6, "P 3p": 3, "the rest": 69}, "shares_of_the_highest_filled_state_percent": {"O 2p": 96, "Hg 5d": 3, "the rest": 1}, "shares_of_the_lowest_empty_state_percent": {"Ge 4s": 11, "O 2p": 10, "Hg 5d": 6, "P 3p": 3, "the rest": 70}}, "structure": {"cell": {"a": 7.988, "b": 5.127, "c": 7.398, "beta": 96.79}, "sites": [["Hg", "2a", 0, 0, 0], ["Ge", "2c", 0, 0, 0.5], ["P", "4i", 0.3342, 0, 0.2992], ["O", "4i", 0.2192, 0, 0.4483], ["O", "4i", 0.2475, 0, 0.1034], ["O", "8j", 0.0517, 0.2552, 0.682]], "relaxed_in": "r²SCAN", "starting_structure": "a calculated one, made by putting other elements into a structure from the Materials Project or the Crystallography Open Database and relaxing it with the learned potential PET-OMat"}, "ground_state": {"method": "r²SCAN", "program": "our DFT code", "energy_above_hull_meV_per_atom": 0, "magnetic_order": "none"}, "notes_on_the_results": {"notes": ["The rest of the states lies in shells that aren't named, such as most elements' outer s, or in no orbital, as between the atoms. At the conduction-band bottom it is so large that the named shells are a poor description. Most metals' empty p shells aren't projected on, so their neighbours' counts and shares take in part of that weight."]}, "run_times": {"this_property": ["Our DFT code, r²SCAN single point with density of states (12 atoms, 144 k-points, 1,352-point k-mesh for the density of states): 29 s on 16 vCPUs (Intel Xeon)."]}}